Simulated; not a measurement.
{"formula": "Sr2ScPd4Ge3", "space_group": "P-4m2", "property": "electric field gradients and quadrupole couplings", "method": {"name": "r²SCAN", "program": "our DFT code", "known_error": "In our tests on 74 crystals, 83 quadrupole couplings of various elements lay typically 10% from the measured ones, and within 25% four times in five, though small ones can be far off."}, "notes": ["The gradients are for atoms at rest. Vzz is the tensor's principal value of largest size. A coupling is the size of eQVzz/h, for the isotope's tabulated quadrupole moment Q (Stone, IAEA, INDC(NDS)-0833, 2021). A site's number counts its element's sites in the structure's order."], "caution": "Some of these results are doubtful; see the notes after them.", "structure": {"cell": {"a": 4.317, "c": 10.89}, "sites": [["Sr", "2g", 0, 0.5, 0.2634], ["Sc", "1a", 0, 0, 0], ["Pd", "1c", 0.5, 0.5, 0.5], ["Pd", "1d", 0, 0, 0.5], ["Pd", "2g", 0, 0.5, 0.8536], ["Ge", "1b", 0.5, 0.5, 0], ["Ge", "2g", 0, 0.5, 0.6218]], "relaxed_in": "r²SCAN", "starting_structure": "a calculated one from the Alexandria database"}, "values": {"sites": {"Sr": {"Vzz_1e21_V_per_m2": 2.43, "asymmetry": 0.24, "isotope": "87Sr", "quadrupole_coupling_size_MHz": 17.9, "highest_NQR_line_MHz": 2.97}, "Sc": {"Vzz_1e21_V_per_m2": 3.02, "asymmetry": 0.0, "Vzz_axis": "along c", "isotope": "45Sc", "quadrupole_coupling_size_MHz": 16.0, "highest_NQR_line_MHz": 3.44}, "Pd1": {"Vzz_1e21_V_per_m2": 4.44, "asymmetry": 0.0, "isotope": "105Pd", "quadrupole_coupling_size_MHz": 70.9, "highest_NQR_line_MHz": 21.3}, "Pd2": {"Vzz_1e21_V_per_m2": 3.49, "asymmetry": 0.0, "isotope": "105Pd", "quadrupole_coupling_size_MHz": 55.7, "highest_NQR_line_MHz": 16.7}, "Pd3": {"Vzz_1e21_V_per_m2": 16.9, "asymmetry": 0.32, "isotope": "105Pd", "quadrupole_coupling_size_MHz": 269, "highest_NQR_line_MHz": 79.2}, "Ge1": {"Vzz_1e21_V_per_m2": 3.72, "asymmetry": 0.0, "isotope": "73Ge", "quadrupole_coupling_size_MHz": 17.6, "highest_NQR_line_MHz": 2.94}, "Ge2": {"Vzz_1e21_V_per_m2": -1.37, "asymmetry": 0.63, "isotope": "73Ge", "quadrupole_coupling_size_MHz": 6.47, "highest_NQR_line_MHz": 1.04}}}, "ground_state": {"method": "r²SCAN", "program": "our DFT code", "energy_above_hull_meV_per_atom": 55, "magnetic_order": "none"}, "notes_on_the_results": {"notes": ["The gradient at Pd1, Pd2 and Pd3 is what is left of large parts that cancel. In our repeats of gradients over 0.3 × 10²¹ V/m² that passed our other checks, our DFT code's and VASP's sizes differed by over a quarter at 3 of 36 sites of Pd and 12 of 55 of Pt.", "At Sr, Pd1, Pd2, Pd3, Ge1 and Ge2, a coarser mesh of k-points may change the gradient by up to a quarter, or by 0.04 × 10²¹ V/m² where it is small."]}, "run_times": {"this_property": ["Our DFT code, r²SCAN single point with electric field gradients, 2 runs (10 atoms): 17 s (968 k-points) and 29 s (1,960 k-points) on 16 vCPUs (AMD EPYC)."]}}